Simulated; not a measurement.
{"property": "capture of carriers at a defect's level", "host": "monoclinic ZrO₂", "formula": "ZrO2", "space_group": "P2_1/c", "defect": "Au on a site of Zr", "symbol": "Au_Zr", "level": "(0/-1)", "series": ["Capture at the levels of Au_Zr in monoclinic ZrO₂", "Capture at the (0/-1) level of Au_Zr in monoclinic ZrO₂, alone and with a neighbouring defect", "Capture at the (0/-1) level of defects on a site of Zr in monoclinic ZrO₂", "Capture at the (0/-1) level of Au on a cation's site, in several hosts"], "method": "Every value is calculated by DFT, and not measured, in our plane-wave PAW DFT code. Each is under its method's name: the screened hybrid HSE06; DD-r²SCAN, which is r²SCAN with a share of 1/ε∞ = 0.206 of unscreened exact exchange; the middle-range hybrid HISS; or plain r²SCAN, whose gap is too narrow. The cell has 144 sites, on r²SCAN's lattice, with one mean-value k-point and smooth cutoffs centred on 510 eV (HSE06 and HISS) and 540 eV (DD-r²SCAN and r²SCAN). Each charge's start came from a search of many sites, shapes and spins in r²SCAN and HSE06. HSE06 relaxed those starts. To find two states that a downhill path joins, one charge's structure is then given the other charge and relaxed. Each method relaxed both states at those spins, and followed each along the line through the minima, with closed shells kept unpolarised. Lower electronic states were searched for at both minima's structures, and not at the other points. The points take a looser SCF tolerance than the default, which moved a test's energy by under 0.2 meV. Where the carrier leaves its orbital on the defect, the difference of the two curves is extended as a straight line. Levels have Kumagai and Oba's correction (Phys. Rev. B 89, 195205), and count from that method's own band edges. The ions beyond the cell are added, as a second vibration that a point charge displaces, to the relaxation energies, Huang–Rhys factors, light, barriers and cross-sections. Cross-sections follow Alkauskas, Yan and Van de Walle (Phys. Rev. B 90, 075202), on each method's anharmonic curves. All take HSE06's electron–phonon coupling with the bands within 26 meV of the edge, uncorrected for the cell's charge, and a point charge's Sommerfeld factor at HSE06's harmonic mean mass. That analysis is by our own code. There is no spin–orbit coupling, dispersion term, vibrational entropy or narrowing of the gap by vibrations.", "lab_check": {"result": "This kind missed most of the marks that were set before it was compared with measurements. Only its levels passed. The figures are HSE06's, mostly for Si, Ge and GaN, and no gate oxide or silicon nitride was checked.", "levels": "Passed in HSE06 and DD-r²SCAN, and missed in the other two. 55 of 57 were found, and missed by 0.13 eV on average (10% of the gap), and by up to 0.67. DD-r²SCAN's missed by 0.13, HISS's by 0.18 and r²SCAN's by 0.28. Differences within a host missed by 0.14 eV, which is 90% of their mean size, though those over 0.2 eV had the right sign in 93% of pairs. The only three in oxides (Ga₂O₃ and ZnO) were all about 0.4 eV too shallow (34 to 71% of their depth). HSE06's gaps of GaN and AlN are 8% too narrow, and the other hybrids' 5 to 16% too wide. Oxides' gaps may be further off.", "relaxation_energies": "Missed. 20 were too large by 0.17 eV on average (53% of the measured mean), as an offset and not a factor, and the other hybrids' were larger still. In GaN about 0.07 eV of that comes from how the measured ones are defined. Changes within a host were good to 28%, and those over 0.1 eV had the right sign in 96% of pairs. Ten phonon energies were 37% too low, largely as they leave out the ions beyond the cell.", "light": "Missed. All 16 energies were too low, by 0.45 eV on average (17%; DD-r²SCAN's missed by 12% and HISS's by 11%) and by up to 1.3 in ZnO, though changes over 0.2 eV within a host all had the right sign. Ten widths in GaN were within 11% on average, but their order was unreliable.", "cross_sections": "Missed badly. 30 of 44 got a value. The 16 that release under three times their relaxation energy were off by a median factor of 10, and by up to 10⁵. The other 14 were off by a median factor of about 6,000, and by up to 10¹⁰ or more, nearly all too low, as were all 7 at attractive centres.", "barriers": "Missed. The cross-sections' own had a value for only 11, which missed by 0.02 eV on average, or as much as their size. Of the 16 classical barriers on the curves, 8 were under 0.1 eV, and the rest were 0.12 to 2.3 eV. So a high barrier or a small cross-section here doesn't show that the real capture is slow."}, "known_error": "A random sample, of 69 levels of 25 defects, was repeated in HSE06 in a cell about twice as large, at one k-point. In gaps over 2 eV the levels moved by 0.3% of the gap on average, the relaxation energies by 1.5% of their mean and the barriers by 5% of theirs. In narrower gaps those were 1.3%, 7% and 27%, the last mostly in a few cases. Cross-sections typically moved under twofold, but at worst by over 10⁵ (in Ge). By the later, fuller set of those repeats, about one in nine distances between the minima, and one in seven Huang–Rhys factors, moved by 10% or more. Searching 26 crossings in all coordinates changed their barriers by about 20% of their mean, and lowered 5 by over 0.1 eV. In a small cell, VASP's HSE06 repeated 172 sums of the two relaxation energies to 0.3% of their mean in the wider gaps, and to 0.5% in the narrower. In one more it ended in another electronic state, and was 55% higher. A barrier that rests on an extended curve is rough. Searching 47 defects again, with three times the random moves, found a state that was over 0.1 eV lower at 5 of their 154 stable charges (3%), all in oxides.", "definitions": "Q is the mass-weighted distance along the straight line from the higher charge's minimum (x = 0) to the lower's (x = 1). A charge's relaxation energy is its energy at the other's structure above its own minimum. Its phonon energy is from the cell's curvature along Q about that minimum, and its Huang–Rhys factor counts the phonons in its relaxation. A barrier on the curves is the least classical energy at which the two states meet, with the carrier at its band's edge. Tunnelling or a crossing off the line can make a real activation energy far lower, and a repulsive centre's field adds to it. Marcus's is (released − λ)²/4λ, for the mean relaxation energy λ, where the two are within twofold. A capture is inverted if it releases more than the final charge's relaxation energy. Light's energies are vertical ones, between the level and that band's edge. They're given where they lie in the gap and both charges keep the carrier on the defect, and don't show that it glows. A width is at half height, for a Gaussian. It takes one vibration along the line for all those in the cell, and so is narrower than they would give wherever soft and stiff ones both take part. A cross-section is for direct capture by many phonons alone, into one final structure, and is the coefficient over √(3kT/m), with the density-of-states mass. It leaves out capture through excited or hydrogen-like states, other vibrations, Auger capture and light, so a real one can be far larger. The carrier is taken to be in its band, though many oxides trap holes by themselves. A host's atom between the sites, with an empty site beside it, has sometimes just swung aside by about 1 Å, with its bonds whole. A small v is a vacancy.", "notes_with_values_in_HSE06_unless_they_name_another_method": ["In this host HSE06 traps a hole with no defect, about 0.18 eV from its band's edge. So a defect binds one only by as much as its level is deeper than that.", "Some of these results are doubtful; see the notes after them."], "band_gap_eV": {"HSE06": 5.29, "DD-r²SCAN": 6.01, "HISS": 6.14, "r²SCAN": 4.15}, "level_above_valence_band_eV": {"HSE06": 1.11, "DD-r²SCAN": 1.53, "HISS": 1.67, "r²SCAN": 0.42}, "distance_between_the_minima_u½Å": {"HSE06": 2.78, "DD-r²SCAN": 2.78, "HISS": 2.83, "r²SCAN": 2.56}, "longest_move_of_an_atom_Å": {"HSE06": 0.22, "DD-r²SCAN": 0.2, "HISS": 0.18, "r²SCAN": 0.24}, "part_of_each_relaxation_energy_from_ions_beyond_the_cell_eV": 0.27, "states": [{"charge": 0, "net_spin_μB": 1, "structure_in_HSE06": "One Au lies 0.76 Å from a 7-fold site of Zr, with 4 O at 1.94 to 2.01 Å.", "relaxation_is_a_rough_one_from_an_extended_curve_in": "HSE06 and r²SCAN", "relaxation_energy_eV": {"HSE06": 1.26, "DD-r²SCAN": 1.32, "HISS": 1.48, "r²SCAN": 0.96}, "phonon_energy_meV": {"HSE06": 34, "DD-r²SCAN": 35, "HISS": 35, "r²SCAN": 32}, "Huang_Rhys_factor": {"HSE06": 32.0, "DD-r²SCAN": 33.0, "HISS": 37.0, "r²SCAN": 25.0}}, {"charge": -1, "net_spin_μB": 0, "structure_in_HSE06": "One Au lies 0.79 Å from a 7-fold site of Zr, with 4 O at 1.94 to 2.01 Å.", "relaxation_energy_eV": {"HSE06": 1.48, "DD-r²SCAN": 1.49, "HISS": 1.56, "r²SCAN": 1.3}, "phonon_energy_meV": {"HSE06": 37, "DD-r²SCAN": 38, "HISS": 38, "r²SCAN": 36}, "Huang_Rhys_factor": {"HSE06": 36.0, "DD-r²SCAN": 35.0, "HISS": 37.0, "r²SCAN": 31.0}}], "electron_capture": {"reaction": "Au_Zr(0) + e⁻ → Au_Zr(-1)", "centre": "neutral", "energy_released_eV": {"HSE06": 4.18, "DD-r²SCAN": 4.48, "HISS": 4.46, "r²SCAN": 3.73}, "barrier_rests_on_an_extended_curve_in": "r²SCAN", "Marcus's_barrier_eV": {"HSE06": 1.44, "DD-r²SCAN": 1.68, "HISS": 1.42, "r²SCAN": 1.5}, "emitted_light_eV": {"HSE06": 2.69, "DD-r²SCAN": 2.99, "HISS": 2.9, "r²SCAN": 2.43}, "its_width_at_0_K_eV": {"HSE06": 0.62, "DD-r²SCAN": 0.61, "HISS": 0.62, "r²SCAN": 0.6}, "absorbed_light_that_frees_the_carrier_eV": {"DD-r²SCAN": 5.8, "HISS": 5.94}, "direct_multiphonon_cross_section_at_300_K_cm²": {"HSE06": "under 1e-24", "DD-r²SCAN": "under 1e-24", "HISS": "under 1e-24", "r²SCAN": "under 1e-24"}, "in_HSE06": {"coupling_eV_per_u½Å": 0.0083, "coupling_taken_at": "Au_Zr(0)", "Sommerfeld_factor_at_300_K": 1.0}}, "hole_capture": {"reaction": "Au_Zr(-1) + h⁺ → Au_Zr(0)", "centre": "attractive", "energy_released_eV": {"HSE06": 1.11, "DD-r²SCAN": 1.53, "HISS": 1.67, "r²SCAN": 0.42}, "barrier_rests_on_an_extended_curve_in": "HSE06, DD-r²SCAN, HISS and r²SCAN", "barrier_on_the_curves_eV": {"HSE06": 0.0, "DD-r²SCAN": 0.01, "HISS": 0.01, "r²SCAN": 0.08}, "Marcus's_barrier_eV": {"HSE06": 0.01, "DD-r²SCAN": 0.0, "HISS": 0.0, "r²SCAN": 0.11}, "emitted_light_eV": {"DD-r²SCAN": 0.21, "HISS": 0.2}, "absorbed_light_that_frees_the_carrier_eV": {"HSE06": 2.6, "DD-r²SCAN": 3.02, "HISS": 3.24, "r²SCAN": 1.72}, "doubts_on_the_cross_section": "An attractive centre often captures much faster through its hydrogen-like states.", "direct_multiphonon_cross_section_at_300_K_cm²": {"HSE06": 5.9e-15, "DD-r²SCAN": 5.9e-15, "HISS": 6e-15, "r²SCAN": 3.1e-16}, "its_range_among_the_hybrids_in_decades": 0.0, "in_HSE06": {"coupling_eV_per_u½Å": 0.0044, "coupling_taken_at": "Au_Zr(0)", "Sommerfeld_factor_at_300_K": 13.0, "coefficient_at_300_K_cm³_per_s": 3.8e-08, "cross_section_cm²": {"150 K": 1.3e-14, "450 K": 3.5e-15}, "its_activation_energy_near_300_K_eV": -0.03}}, "agreement_between_methods": {"the_level_lies": {"in the gap's lower half": "HSE06, DD-r²SCAN, HISS and r²SCAN"}, "the_lower_barrier_on_the_curves_is": {"the hole's": "HSE06, DD-r²SCAN, HISS and r²SCAN"}, "the_electron's_capture_is": {"inverted": "HSE06, DD-r²SCAN, HISS and r²SCAN"}, "the_hole's_capture_is": {"not inverted": "HSE06 and r²SCAN", "inverted": "DD-r²SCAN and HISS"}, "range_of_λ_among_the_hybrids_as_percent_of_its_mean": 10}, "atoms_in_HSE06": {"orbital_that_takes_the_carrier": "By Löwdin's projections at x = 0.5 and one k-point, which can make like atoms differ, it has 64% on O5 (mostly p) and 14% on O8 (mostly p), and 4% on the half of the atoms that is furthest from the defect.", "bonds_and_near_distances_that_change_most_Å_from_0_to_-1": ["O5–O8 2.37 → 2.70", "O5–Zr1 2.124 → 1.944", "Zr2–O10 2.178 → 2.326", "Zr2–O5 2.085 → 1.957", "Zr1–O9 2.209 → 2.337", "O6–Zr1 2.122 → 2.245", "Zr2–O7 2.132 → 2.189"], "columns": "atom | place at x = 0, in Å from the defect's middle | move to x = 1, in Å | moments at x = 0 and 1, in μB | Bader charges likewise", "nearest_atoms": ["Au1 | 0.00 0.00 0.00 | 0.00 0.00 0.03 | 0.01 0.00 | 1.29 1.29", "O1 | -0.85 -1.74 -0.11 | -0.01 0.00 0.06 | 0.01 0.00 | -1.16 -1.16", "O2 | -1.45 0.95 -0.95 | -0.01 0.00 0.07 | 0.02 0.00 | -1.17 -1.17", "O3 | 1.01 1.56 0.71 | 0.01 0.00 0.01 | 0.00 0.00 | -1.23 -1.23", "O4 | 1.39 -1.06 0.98 | 0.01 -0.01 0.01 | 0.00 0.00 | -1.22 -1.22", "O5 | -0.38 -0.68 -2.93 | -0.07 -0.07 0.14 | 0.74 0.00 | -0.84 -1.27", "Zr1 | -2.20 0.41 -2.91 | 0.13 -0.09 0.03 | 0.01 0.00 | 2.73 2.72", "Zr2 | 0.86 -2.31 -3.33 | -0.10 0.11 0.02 | 0.00 0.00 | 2.73 2.71", "O6 | -3.71 1.51 -1.90 | 0.01 -0.01 0.01 | 0.00 0.00 | -1.39 -1.40", "O7 | 1.41 -3.81 -1.92 | -0.03 0.04 0.00 | 0.00 0.00 | -1.39 -1.39", "O8 | -0.06 -1.51 -5.13 | 0.08 -0.12 -0.17 | 0.16 0.00 | -1.26 -1.34", "O9 | -3.31 1.43 -4.53 | 0.02 -0.01 -0.01 | 0.00 0.00 | -1.39 -1.39", "O10 | 1.87 -3.80 -4.56 | 0.01 -0.02 0.00 | 0.00 0.00 | -1.39 -1.39"]}, "curves_in_HSE06": {"columns": "x | Q in u½Å | the cell's energy in eV above its own minimum, of Au_Zr(0) | of Au_Zr(-1). Brackets mark a point that the curve leaves out, as one charge's electrons are changing their state there or before it, and a dash one that wasn't obtained.", "points": ["-1.49 | -4.13 | 2.614 | (6.978)", "-1.11 | -3.08 | 1.410 | 5.203", "-0.74 | -2.04 | 0.608 | 3.591", "-0.36 | -1.01 | 0.147 | 2.241", "0.00 | 0.00 | 0.000 | 1.214", "0.25 | 0.69 | 0.065 | 0.688", "0.50 | 1.39 | 0.257 | 0.309", "0.75 | 2.08 | 0.561 | 0.078", "1.00 | 2.78 | (0.919) | 0.000", "1.34 | 3.71 | (1.123) | 0.144", "1.68 | 4.67 | – | 0.606", "2.03 | 5.64 | – | 1.406", "2.39 | 6.65 | – | 2.606"]}, "host_crystal": {"primitive_cell_Å": ["5.1534 0.0000 -0.0098", "0.0000 5.2249 0.0000", "-0.8617 0.0000 5.2606"], "supercell_matrix": [[-1, -2, -1], [1, -2, 1], [-2, 1, 1]], "nearest_image_Å": 12.5, "means_over_directions_in_r²SCAN": {"optical_permittivity": 4.86, "static_permittivity": 20.1, "mean_longitudinal_optical_phonon_meV": 87}, "masses_of_one_band_and_valley_in_HSE06": {"electron": {"density_of_states": 3.1, "harmonic_mean": 1.4}, "hole": {"density_of_states": 3.3, "harmonic_mean": 2.6}}}, "notes_on_the_results": {"notes_with_values_in_HSE06_unless_they_name_another_method": ["Au_Zr(0) is never the lowest charge (a negative U), by at least 0.30 eV: +1 and -1 are equal at 1.41 eV from the valence band's edge."]}, "run_times": ["HSE06 relaxation and search for lower electronic states in our DFT code, 3 runs (144 atoms): 24 to 25 s each on one H100.", "HSE06 in our DFT code: both charges' relaxations, the points of both curves, and the searches for lower electronic states (144 atoms): 187 s on one H100.", "HSE06 relaxation of the perfect supercell, and band edges in the primitive cell, in our DFT code (144 atoms): 16 s on one H200.", "HSE06 electron–phonon couplings with the band edges in our DFT code (144 atoms): 132 s on one H100.", "DD-r²SCAN in our DFT code: both charges' relaxations, the points of both curves, and the searches for lower electronic states (144 atoms): 232 s on one H100.", "DD-r²SCAN relaxation of the perfect supercell, and band edges in the primitive cell, in our DFT code (144 atoms): 24 s on one H200.", "HISS in our DFT code: both charges' relaxations, the points of both curves, and the searches for lower electronic states (144 atoms): 249 s on one H100.", "HISS relaxation of the perfect supercell, and band edges in the primitive cell, in our DFT code (144 atoms): 33 s on one H200.", "r²SCAN in our DFT code: both charges' relaxations, the points of both curves, and the searches for lower electronic states (144 atoms): 793 s on 32 vCPUs (AMD EPYC 9755).", "r²SCAN relaxation of the perfect supercell, and band edges in the primitive cell, in our DFT code (144 atoms): 12 s on 32 vCPUs (AMD EPYC)."]}